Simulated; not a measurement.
{"formula": "BaRu2In9", "space_group": "P6/mmm", "property": "orbital make-up of the electronic states", "method": {"name": "r²SCAN, with Löwdin's projections of the states", "program": "our DFT code", "known_error": "In our tests on 61 crystals, our DFT code and VASP agreed within 0.05 eV on a centre and 1 point on a share nine times in ten, but another choice of orbitals often changes a share by 10 to 60% of itself, and typically moves a centre by 0.1 eV, or by 0.3 for an early metal's d and 0.7 for a metal's p."}, "notes": ["Our DFT code projects the states on free atoms' orbitals, made orthogonal by Löwdin's method, and our own script averages over energy, so counts and shares are approximate.", "A shell's centre is the mean energy of the middle 80% of its filled states, over all its element's atoms, and its marks are the means around their 10% and 90% points. Its count includes its share of the bonds, so a formally empty shell has one too.", "Energies are from the Fermi level, and states are counted down to −12 eV, or −17 for Ba 5p, In 5s and In 5p. A shell may have gaps between its marks, so its centre is a mean and needn't be a level. Weight in a distant band can pull a mark far out, and the centre too.", "Densities of states are of both spins, and are converged to about 5%, except beside narrow peaks and in dips. Those at the Fermi level are averaged over about 0.1 eV, so beside a steep edge they take in its tail.", "The rest of the states lies in shells that aren't named, such as most elements' outer s, or in no orbital, as between the atoms. Most metals' empty p shells aren't projected on, so their neighbours' counts and shares take in part of that weight.", "The empty d shell of Ba is projected on for the shares, and not for the counts.", "The d shell of Ba is wide enough to take in part of the neighbours' states, so its weight at the Fermi level can be too high.", "These states are calculated without spin–orbit coupling, which would split Ba 5p and In 5p."], "values": {"filled_shells": {"Ba 5p": {"electrons_per_atom": 6.0, "centre_eV": -14.42, "lower_mark_eV": -14.7, "upper_mark_eV": -14.3}, "Ru 4d": {"electrons_per_atom": 7.6, "centre_eV": -1.9, "lower_mark_eV": -3.8, "upper_mark_eV": -0.6}, "In 5s": {"electrons_per_atom": 1.1, "centre_eV": -5.36, "lower_mark_eV": -8.5, "upper_mark_eV": -2.2}, "In 5p": {"electrons_per_atom": 2.0, "centre_eV": -3.01, "lower_mark_eV": -7.4, "upper_mark_eV": -0.5}}, "states_at_the_fermi_level_per_eV_per_atom": 0.34, "mean_states_per_eV_per_atom_in_ranges_from_the_fermi_level": {"−1.5 to 0 eV": 0.63, "−0.3 to 0 eV": 0.46, "0 to 0.3 eV": 0.28, "0 to 1.5 eV": 0.31}, "shares_at_the_fermi_level_percent": {"In 5p": 58, "Ru 4d": 29, "In 5s": 6, "Ba 5d": 4, "the rest": 3}, "states_at_the_fermi_level_per_eV_per_atom_of_its_element": {"Ba 5d": 0.18, "Ru 4d": 0.58, "In 5s": 0.028, "In 5p": 0.26}}, "structure": {"cell": {"a": 9.005, "c": 4.206}, "sites": [["Ba", "1a", 0, 0, 0], ["Ru", "2c", "1/3", "2/3", 0], ["In", "3f", 0.5, 0, 0], ["In", "6m", 0.2073, 0.4146, 0.5]], "relaxed_in": "r²SCAN", "starting_structure": "a calculated one from the Alexandria database"}, "ground_state": {"method": "r²SCAN", "program": "our DFT code", "energy_above_hull_meV_per_atom": 41, "magnetic_order": "none"}, "notes_on_the_results": {"notes": ["Within 1.5 eV of the Fermi level the density of states, per eV and atom and averaged over about 0.1 eV, is highest (0.93) at −0.70 eV. It stays above half of that from −2.68 to −0.18 eV, which reaches beyond those 1.5 eV. Within 1.5 eV of the Fermi level it is lowest (0.19) at +0.60 eV."]}, "run_times": {"this_property": ["Our DFT code, r²SCAN single point with density of states, 2 runs (12 atoms, 225 k-points, 1,296-point k-mesh for the density of states): 25 to 31 s each on 16 vCPUs (AMD EPYC).", "Of these, the runs added for the analysis of the shells (methods run: r²SCAN) used 6.7 vCPU-minutes.", "Of these, the runs added for the analysis of the Fermi level (methods run: r²SCAN) used 8.3 vCPU-minutes.", "A calculation may also rest on runs that weren't added for it."]}}